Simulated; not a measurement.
{"material": "amorphous SiO₂/largely crystalline HfO₂ with an oxide layer of 75% Ga and 25% Be", "family": "dipole layers between amorphous silica and largely crystalline hafnia", "design": {"dopant": "Be", "codopant": "Ga", "share": 75}, "added_cations_1e14_per_cm2": {"Be": 1.81, "Ga": 5.44}, "method": "Learned potentials made this structure. NEP89 quenched the two films, and PET-MAD relaxed them, and then, with every mass set to 25 u, melted the middle of the stack at 5000 K, held it at 3200 K for 4.5 ps, cooled it to 1400 K in 9 ps and then to 100 K, and relaxed it. r²SCAN at 500 eV (PAW, Γ point, dipole correction) then relaxed it for up to 12 steps, towards 0.12 eV/Å. Atoms tagged 0 stayed where the potentials put them, and those tagged 2 moved as one body. The undoped stacks' and crystalline oxides' values were calculated beforehand in the DFT code, with the same PAW files. A threshold shift is the vacuum step of a blank, which is the same stack with a layer of HfO₂, less this stack's.", "check_against_measurements": "This method missed its check: for six elements, differences between mean shifts were 0.32 V off, where 0.25 was allowed and predicting no change gives 0.44. That supports a large change's direction, and not its size. The other quantities are unchecked. No measured shift was compared for Be. No measured shift was compared for Ga.", "limits": "There is no silicon channel, gate metal or fixed charge, and the layer was put at the interface by hand. The potentials have no explicit long-range electrostatics. PET-MAD's energies favour large dipoles more than r²SCAN's do, so it probably exaggerates differences between layers. The slab's free faces can set its gap. The melt's height is fixed by an assumed volume for each oxide, which the added thickness mostly repeats.", "note": "This is one small glass. Its step scatters from glass to glass by 0.6 to 1.2 V, depending on the layer, so only the mean of many is a prediction. A state's shares are as the DFT code divides it among the atoms, and another division would give other shares.", "zero_of_the_shifts": "The blank only adds HfO₂ to HfO₂, which should shift nothing, yet its vacuum step lies 0.26 ± 0.05 V from that of the stack with no layer, for an unknown cause. So the zero of these shifts is unsure by about that much, and those from the blank were mostly more negative than the measured ones.", "threshold_shift_of_all_cells_V": {"mean": 0.163, "standard_error": 0.08, "cells": 128, "mean_from_the_stack_with_no_layer": 0.428}, "r2SCAN": {"vacuum_step_hafnia_less_silica_eV": -0.349, "slab_gap_eV": 4.338, "highest_filled_state_shares": {"Si": 0.02, "O": 0.94, "Hf": 0.01, "Ga": 0.01, "Be": 0.01}, "lowest_empty_state_shares": {"Si": 0.02, "O": 0.45, "Hf": 0.42, "Ga": 0.11, "Be": 0.0}, "threshold_shift_V": -0.048, "largest_force_left_eV_per_angstrom": 0.078, "dopants": {"Be": {"effective_coordination_number": 3.34, "oxygen_bond_angstrom": 1.576, "share_of_its_oxygens_on_Si": 0.43, "share_of_its_oxygens_on_Hf": 0.71}, "Ga": {"effective_coordination_number": 4.14, "oxygen_bond_angstrom": 1.869, "share_of_its_oxygens_on_Si": 0.55, "share_of_its_oxygens_on_Hf": 0.55}}, "Si_O_Si_bridges": 39, "oxygens_on_one_Si": 18, "O_O_bonds": 0}, "structure_from_the_learned_potentials": {"cell_angstrom": [10.5, 10.5, 29.0], "elements": "Si O O Si Si Si Si O O Si Si O Si O O O O O O Si O O Si O O O O Si O Si O Si O O O O O O Si O O O Si O Si O Si Si O Si O Si Si O O Si O O O O O O O Si O Si O O O O O O O O O O Hf O O O O O O Hf Hf O Hf Hf Hf Hf O Hf O O Hf Hf Hf O O O O O O Hf Hf O O O O O O O Hf O O Hf O O O O O Hf O Hf O O O O O O O Hf O Hf O Hf Hf O O O Hf O Hf Hf O O O Ga O O O Be Ga O Be Ga O O Ga O Ga Ga O", "tags": "1110011111001010100011011001101010001010101110000111001010011011011101011112112112111111121112112111212211211121221112212111221212211211211122111111111111111111111", "positions_angstrom": [[1.486, 4.193, 14.9], [4.78, 7.108, 10.319], [4.475, 9.776, 9.786], [3.596, 3.694, 6.496], [5.059, 10.08, 8.316], [8.551, 2.815, 11.924], [4.664, 2.087, 16.443], [0.859, 1.628, 10.862], [8.872, 1.27, 11.536], [3.691, 5.997, 10.722], [6.963, 6.134, 8.083], [6.933, 4.547, 8.374], [10.212, 0.508, 11.043], [4.485, 0.013, 5.105], [6.277, 6.006, 12.157], [4.47, 0.942, 7.619], [2.478, 2.467, 12.751], [0.477, 1.61, 7.763], [4.698, 9.013, 7.168], [1.615, 8.083, 6.954], [6.833, 8.005, 14.323], [10.313, 5.909, 9.186], [4.222, 6.594, 6.448], [0.778, 5.124, 11.4], [8.114, 3.627, 10.573], [10.227, 4.294, 7.105], [6.672, 10.283, 8.482], [4.33, 10.066, 11.373], [7.414, 2.831, 13.024], [5.058, 1.201, 6.102], [0.587, 2.874, 14.821], [3.952, 9.093, 5.704], [9.976, 10.379, 9.579], [4.401, 7.62, 5.168], [2.312, 8.982, 5.745], [0.42, 6.954, 6.882], [4.339, 4.51, 10.59], [8.428, 6.353, 7.38], [4.332, 3.244, 9.549], [5.656, 6.439, 7.191], [9.614, 8.966, 14.356], [4.059, 3.789, 8.043], [2.373, 1.688, 11.393], [3.302, 2.173, 10.144], [7.235, 3.258, 9.274], [4.502, 2.638, 5.652], [7.608, 0.792, 7.583], [0.862, 3.185, 7.58], [8.03, 2.126, 8.455], [0.51, 9.335, 13.64], [4.923, 2.948, 13.406], [1.078, 5.168, 9.844], [9.959, 5.845, 7.621], [2.048, 3.235, 6.479], [0.15, 9.956, 12.188], [10.395, 0.1, 8.016], [7.127, 6.843, 9.525], [1.39, 3.783, 9.006], [3.802, 5.15, 5.847], [5.592, 0.428, 11.972], [3.463, 6.095, 12.336], [8.996, 0.065, 7.154], [0.815, 5.301, 13.96], [6.317, 7.13, 10.884], [0.916, 9.347, 7.755], [10.327, 5.086, 12.698], [5.807, 2.604, 9.68], [1.266, 10.499, 14.664], [6.688, 1.162, 6.267], [2.404, 6.109, 9.786], [2.917, 7.122, 7.363], [9.766, 3.584, 12.612], [7.151, 10.194, 17.392], [1.605, 3.528, 19.141], [0.859, 8.642, 19.187], [6.803, 0.243, 23.895], [7.145, 4.557, 16.576], [1.476, 0.83, 19.822], [8.733, 6.019, 22.255], [9.498, 2.66, 19.122], [7.28, 7.607, 16.696], [9.997, 3.979, 21.513], [6.663, 5.236, 14.674], [5.35, 7.605, 15.991], [3.222, 5.13, 17.395], [9.454, 10.335, 19.088], [2.639, 1.525, 18.354], [5.489, 6.672, 19.17], [0.262, 2.334, 20.6], [5.331, 5.82, 22.764], [9.128, 7.512, 20.048], [5.65, 2.248, 20.931], [5.134, 5.781, 16.977], [3.644, 9.411, 22.723], [5.831, 10.153, 18.947], [10.387, 5.912, 20.934], [7.67, 7.598, 21.548], [3.963, 2.359, 19.813], [8.496, 3.062, 16.942], [9.218, 0.581, 16.172], [6.716, 4.821, 23.738], [3.582, 3.076, 17.173], [0.436, 7.52, 22.019], [5.563, 9.862, 22.704], [2.785, 8.605, 18.63], [6.546, 8.378, 19.848], [7.477, 2.686, 21.805], [6.213, 6.111, 20.975], [9.163, 6.196, 12.804], [3.572, 7.63, 20.285], [2.055, 2.482, 21.639], [10.197, 5.507, 18.9], [2.808, 0.554, 21.467], [6.129, 7.89, 22.875], [4.481, 8.779, 12.413], [8.81, 6.839, 17.994], [4.0, 5.18, 19.233], [6.449, 0.275, 21.087], [4.689, 4.106, 21.741], [9.61, 8.497, 17.137], [3.577, 6.551, 23.266], [2.977, 4.06, 20.684], [0.9, 1.982, 17.27], [8.219, 9.319, 15.736], [8.612, 9.277, 22.166], [9.956, 0.811, 21.61], [4.636, 0.842, 17.477], [8.968, 2.406, 23.844], [4.038, 8.943, 15.084], [1.904, 5.645, 21.232], [4.524, 1.297, 22.291], [10.324, 3.887, 17.643], [3.11, 4.097, 14.619], [8.246, 0.935, 22.725], [2.673, 7.016, 17.468], [10.259, 9.351, 20.884], [8.37, 4.062, 22.94], [9.061, 5.403, 16.594], [3.829, 10.252, 19.734], [6.668, 1.636, 19.103], [2.527, 7.678, 22.022], [1.522, 9.609, 21.771], [8.38, 1.279, 18.026], [4.87, 4.948, 13.45], [6.835, 0.074, 14.267], [4.89, 8.406, 17.895], [4.3, 6.533, 14.599], [6.192, 1.594, 13.361], [2.341, 10.177, 17.288], [1.608, 8.181, 13.525], [3.803, 1.454, 15.134], [3.453, 2.609, 13.907], [6.348, 9.306, 12.989], [1.394, 4.715, 16.474], [10.269, 9.31, 18.254], [0.31, 1.31, 15.653], [5.988, 2.902, 16.132], [7.015, 8.414, 11.544], [7.566, 6.433, 13.527], [2.871, 0.145, 11.654], [2.96, 10.296, 15.547], [3.34, 7.749, 13.513], [7.149, 5.626, 18.444]]}, "structure_after_r2SCAN": {"cell_angstrom": [10.5, 10.5, 29.0], "elements": "Si O O Si Si Si Si O O Si Si O Si O O O O O O Si O O Si O O O O Si O Si O Si O O O O O O Si O O O Si O Si O Si Si O Si O Si Si O O Si O O O O O O O Si O Si O O O O O O O O O O Hf O O O O O O Hf Hf O Hf Hf Hf Hf O Hf O O Hf Hf Hf O O O O O O Hf Hf O O O O O O O Hf O O Hf O O O O O Hf O Hf O O O O O O O Hf O Hf O Hf Hf O O O Hf O Hf Hf O O O Ga O O O Be Ga O Be Ga O O Ga O Ga Ga O", "tags": "1110011111001010100011011001101010001010101110000111001010011011011101011112112112111111121112112111212211211121221112212111221212211211211122111111111111111111111", "positions_angstrom": [[1.364, 4.118, 14.882], [4.752, 7.095, 10.265], [4.444, 9.776, 9.771], [3.596, 3.694, 6.496], [5.059, 10.08, 8.316], [8.478, 2.789, 11.925], [4.529, 2.002, 16.423], [0.802, 1.628, 10.86], [8.812, 1.257, 11.511], [3.661, 5.997, 10.686], [6.963, 6.134, 8.083], [6.933, 4.547, 8.374], [10.159, 0.503, 11.031], [4.485, 0.013, 5.105], [6.232, 6.0, 12.113], [4.47, 0.942, 7.619], [2.431, 2.48, 12.726], [0.477, 1.61, 7.763], [4.698, 9.013, 7.168], [1.615, 8.083, 6.954], [6.726, 7.967, 14.285], [10.286, 5.895, 9.189], [4.222, 6.594, 6.448], [0.739, 5.093, 11.4], [8.052, 3.624, 10.588], [10.227, 4.294, 7.105], [6.672, 10.283, 8.482], [4.26, 10.059, 11.355], [7.345, 2.779, 13.029], [5.058, 1.201, 6.102], [0.482, 2.794, 14.769], [3.952, 9.093, 5.704], [9.957, 10.37, 9.566], [4.401, 7.62, 5.168], [2.312, 8.982, 5.745], [0.42, 6.954, 6.882], [4.309, 4.504, 10.588], [8.428, 6.353, 7.38], [4.306, 3.233, 9.547], [5.656, 6.439, 7.191], [9.5, 8.89, 14.296], [4.059, 3.789, 8.043], [2.321, 1.688, 11.376], [3.266, 2.169, 10.134], [7.211, 3.25, 9.269], [4.502, 2.638, 5.652], [7.608, 0.792, 7.583], [0.862, 3.185, 7.58], [8.03, 2.126, 8.455], [0.402, 9.272, 13.599], [4.847, 2.944, 13.419], [1.049, 5.157, 9.848], [9.959, 5.845, 7.621], [2.048, 3.235, 6.479], [0.067, 9.927, 12.157], [10.395, 0.1, 8.016], [7.117, 6.851, 9.517], [1.39, 3.783, 9.006], [3.802, 5.15, 5.847], [5.501, 0.429, 11.975], [3.41, 6.099, 12.292], [8.996, 0.065, 7.154], [0.722, 5.255, 13.957], [6.279, 7.134, 10.856], [0.916, 9.347, 7.755], [10.258, 5.06, 12.677], [5.782, 2.594, 9.666], [1.141, 10.43, 14.625], [6.688, 1.162, 6.267], [2.362, 6.109, 9.771], [2.917, 7.122, 7.363], [9.692, 3.563, 12.603], [7.009, 10.088, 17.35], [1.404, 3.379, 19.123], [0.71, 8.525, 19.117], [6.637, 0.123, 23.837], [7.029, 4.499, 16.524], [1.314, 0.706, 19.771], [8.567, 5.899, 22.197], [9.328, 2.549, 19.076], [7.154, 7.515, 16.653], [9.831, 3.859, 21.456], [6.579, 5.194, 14.604], [5.233, 7.55, 15.956], [3.142, 5.041, 17.222], [9.307, 10.235, 19.03], [2.475, 1.406, 18.309], [5.319, 6.558, 19.13], [0.098, 2.216, 20.551], [5.165, 5.699, 22.707], [8.964, 7.406, 19.998], [5.477, 2.148, 20.886], [5.054, 5.698, 16.88], [3.478, 9.29, 22.665], [5.68, 10.043, 18.903], [10.222, 5.789, 20.893], [7.504, 7.477, 21.491], [3.79, 2.227, 19.768], [8.356, 2.977, 16.892], [9.074, 0.504, 16.121], [6.549, 4.7, 23.681], [3.425, 2.962, 17.16], [0.269, 7.4, 21.961], [5.397, 9.742, 22.647], [2.633, 8.488, 18.553], [6.377, 8.256, 19.808], [7.311, 2.566, 21.747], [6.037, 5.983, 20.908], [9.093, 6.172, 12.755], [3.407, 7.5, 20.214], [1.889, 2.362, 21.582], [10.054, 5.403, 18.865], [2.641, 0.434, 21.409], [5.963, 7.77, 22.817], [4.399, 8.76, 12.377], [8.68, 6.753, 17.956], [3.824, 5.048, 19.104], [6.283, 0.155, 21.03], [4.523, 3.986, 21.684], [9.479, 8.412, 17.087], [3.411, 6.43, 23.209], [2.807, 3.945, 20.599], [0.746, 1.878, 17.219], [8.103, 9.239, 15.696], [8.446, 9.156, 22.108], [9.79, 0.691, 21.552], [4.495, 0.73, 17.417], [8.802, 2.286, 23.786], [3.924, 8.897, 15.03], [1.738, 5.525, 21.174], [4.358, 1.176, 22.233], [10.179, 3.787, 17.617], [3.006, 4.063, 14.672], [8.079, 0.815, 22.668], [2.594, 6.927, 17.348], [10.097, 9.241, 20.827], [8.204, 3.942, 22.882], [8.936, 5.322, 16.55], [3.661, 10.123, 19.656], [6.506, 1.533, 19.06], [2.361, 7.558, 21.965], [1.356, 9.489, 21.713], [8.215, 1.198, 17.973], [4.822, 4.936, 13.396], [6.729, 0.037, 14.267], [4.754, 8.312, 17.851], [4.191, 6.478, 14.558], [6.097, 1.573, 13.386], [2.196, 10.068, 17.224], [1.508, 8.126, 13.463], [3.691, 1.401, 15.085], [3.376, 2.596, 13.91], [6.251, 9.288, 12.971], [1.25, 4.616, 16.46], [10.132, 9.222, 18.202], [0.16, 1.235, 15.6], [5.842, 2.84, 16.117], [6.944, 8.425, 11.525], [7.505, 6.42, 13.498], [2.799, 0.138, 11.623], [2.837, 10.246, 15.495], [3.25, 7.723, 13.481], [7.019, 5.537, 18.396]]}, "run_times": ["melt and quench of 2 cells with the learned potential PET-MAD, 64 runs (163 atoms): 2,956 to 6,486 s each on 4 vCPUs (AMD EPYC).", "r²SCAN relaxation, 128 runs (163 atoms): 114 to 1,093 s each on 16 vCPUs (AMD EPYC, Intel Xeon).", "HSE06 single point, 4 runs (163 atoms): 380 to 1,127 s each on 16 vCPUs (AMD EPYC, Intel Xeon)."]}